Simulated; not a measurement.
{"formula": "SrGaAlSe4", "space_group": "P4/nbm", "property": "infrared spectrum", "method": {"name": "r²SCAN+rVV10, from the harmonic vibrations at Γ and the Born charges, with the response to a field in r²SCAN", "program": "dft", "known_error": "In our tests of r²SCAN on 200 measured infrared and Raman lines of 41 crystals, half of the frequencies were within 1.6% and nine in ten within 7%, soft ones worst, but no intensity was compared with a measurement."}, "notes": ["By symmetry, the optical modes are 2A1g + B1g + 4B2g + 6Eg, seen in Raman spectra alone; 4A2u + 5Eu, seen in infrared spectra alone; and A1u + 2A2g + 2B1u + B2u, seen in neither.", "Only a few kinds of bond are examined in naming a mode's motion, so it may also stretch others.", "The lines are at their harmonic, transverse frequencies. Stability away from Γ wasn't calculated. Intensities are areas, averaged over directions and for a mole of the formula as it's written. A relative one has the largest as 100, and is null where symmetry forbids the line. Brackets give the direction of the field that is absorbed. Only the main shares of the kinetic energy are given.", "The remaining notes are on the crystal's structure and ground state.", "The gap in r²SCAN+rVV10 is typically 20 to 30% too narrow, by our tests."], "structure": {"origin_choice": 2, "cell": {"a": 7.733, "c": 6.201}, "sites": [["Sr", "2a", 0.25, 0.25, 0], ["Ga", "2d", 0.75, 0.25, 0.5], ["Al", "2c", 0.75, 0.25, 0], ["Se", "8m", 0.0814, 0.9186, 0.2468]], "relaxed_in": "r²SCAN+rVV10", "starting_structure": "a calculated one, made by putting other elements into a structure from the Materials Project or the Crystallography Open Database and relaxing it with the learned potential PET-OMat"}, "values": {"infrared_active_lines": 9, "strongest_line_cm-1": 240, "its_intensity_km_per_mol": 553, "total_intensity_km_per_mol": 1694, "highest_polar_longitudinal_frequency_cm-1": 419, "lines": [{"frequency_cm-1": 50, "symmetry": "A2g", "relative_intensity": null, "raman_active": false, "kinetic_energy": "Sr 70%, Se 30%"}, {"frequency_cm-1": 65, "symmetry": "Eg", "relative_intensity": null, "raman_active": true, "kinetic_energy": "Se 47%, Ga 29%, Sr 20%"}, {"frequency_cm-1": 76, "symmetry": "B2g", "relative_intensity": null, "raman_active": true, "kinetic_energy": "Se 73%, Ga 18%"}, {"frequency_cm-1": 78, "symmetry": "B2u", "relative_intensity": null, "raman_active": false, "kinetic_energy": "Se 100%"}, {"frequency_cm-1": 86, "symmetry": "A2u (∥ c)", "relative_intensity": 7, "raman_active": false, "kinetic_energy": "Sr 78%, Se 17%"}, {"frequency_cm-1": 91, "symmetry": "Eu (⊥ c)", "relative_intensity": 5, "raman_active": false, "kinetic_energy": "Se 44%, Ga 31%, Sr 23%"}, {"frequency_cm-1": 106, "symmetry": "A2g", "relative_intensity": null, "raman_active": false, "kinetic_energy": "Se 70%, Sr 30%"}, {"frequency_cm-1": 107, "symmetry": "Eg", "relative_intensity": null, "raman_active": true, "kinetic_energy": "Se 70%, Sr 17%"}, {"frequency_cm-1": 109, "symmetry": "Eu (⊥ c)", "relative_intensity": 7, "raman_active": false, "kinetic_energy": "Se 60%, Sr 29%"}, {"frequency_cm-1": 109, "symmetry": "B1g", "relative_intensity": null, "raman_active": true, "kinetic_energy": "Se 100%"}, {"frequency_cm-1": 115, "symmetry": "Eg", "relative_intensity": null, "raman_active": true, "kinetic_energy": "Se 42%, Sr 37%"}, {"frequency_cm-1": 124, "symmetry": "A1u", "relative_intensity": null, "raman_active": false, "kinetic_energy": "Se 100%"}, {"frequency_cm-1": 124, "symmetry": "Eg", "relative_intensity": null, "raman_active": true, "kinetic_energy": "Se 71%, Sr 25%"}, {"frequency_cm-1": 138, "symmetry": "Eu (⊥ c)", "relative_intensity": 38, "raman_active": false, "kinetic_energy": "Se 68%, Sr 30%"}, {"frequency_cm-1": 161, "symmetry": "B2g", "relative_intensity": null, "raman_active": true, "kinetic_energy": "Se 72%, Ga 24%"}, {"frequency_cm-1": 163, "symmetry": "A2u (∥ c)", "relative_intensity": 0, "raman_active": false, "kinetic_energy": "Se 77%, Ga 17%"}, {"frequency_cm-1": 176, "symmetry": "B1u", "relative_intensity": null, "raman_active": false, "kinetic_energy": "Se 100%"}, {"frequency_cm-1": 188, "symmetry": "A1g", "relative_intensity": null, "raman_active": true, "kinetic_energy": "Se 100%"}, {"frequency_cm-1": 210, "symmetry": "B1u", "relative_intensity": null, "raman_active": false, "kinetic_energy": "Se 100%"}, {"frequency_cm-1": 211, "symmetry": "A1g", "relative_intensity": null, "raman_active": true, "kinetic_energy": "Se 100%"}, {"frequency_cm-1": 214, "symmetry": "Eu (⊥ c)", "relative_intensity": 31, "raman_active": false, "kinetic_energy": "Ga 51%, Se 46%", "motion": "stretches Ga–Se"}, {"frequency_cm-1": 227, "symmetry": "Eg", "relative_intensity": null, "raman_active": true, "kinetic_energy": "Se 50%, Ga 44%", "motion": "stretches Ga–Se"}, {"frequency_cm-1": 240, "symmetry": "A2u (∥ c)", "relative_intensity": 100, "raman_active": false, "kinetic_energy": "Ga 62%, Se 32%", "motion": "stretches Ga–Se"}, {"frequency_cm-1": 249, "symmetry": "B2g", "relative_intensity": null, "raman_active": true, "kinetic_energy": "Ga 52%, Se 41%", "motion": "stretches Ga–Se"}, {"frequency_cm-1": 351, "symmetry": "Eu (⊥ c)", "relative_intensity": 78, "raman_active": false, "kinetic_energy": "Al 78%, Se 19%", "motion": "stretches Al–Se"}, {"frequency_cm-1": 370, "symmetry": "Eg", "relative_intensity": null, "raman_active": true, "kinetic_energy": "Al 75%, Se 20%", "motion": "stretches Al–Se"}, {"frequency_cm-1": 391, "symmetry": "B2g", "relative_intensity": null, "raman_active": true, "kinetic_energy": "Al 80%", "motion": "stretches Al–Se"}, {"frequency_cm-1": 405, "symmetry": "A2u (∥ c)", "relative_intensity": 39, "raman_active": false, "kinetic_energy": "Al 82%", "motion": "stretches Al–Se"}]}, "ground_state": {"method": "r²SCAN+rVV10", "program": "dft", "energy_above_hull_meV_per_atom": 8, "magnetic_order": "none"}, "notes_on_the_results": {"notes": ["The Born charges, as means over directions and each element's atoms, are 2.55 for Sr, 2.76 for Ga, 2.24 for Al and −1.89 for Se. A line's dipole needn't follow from the mean Born charges, since their principal values run from 1.91 to 2.87 for Sr, from 2.17 to 3.93 for Ga, from 1.88 to 2.94 for Al and from −2.46 to −1.46 for Se."]}, "run_times": {"this_property": ["r²SCAN+rVV10 finite-difference Γ-point phonons with their ground state (14 atoms, 48 k-points): 54 s on 16 vCPUs (AMD EPYC).", "r²SCAN DFPT permittivity and Born charges with their ground state (14 atoms, 48 k-points, further k-points of its own for the field's response): 18 s on 16 vCPUs (Intel Xeon).", "Together these used 19 vCPU-minutes."]}}